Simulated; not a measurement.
{"formula": "Hf3Rh2Sn3", "space_group": "P-62m", "property": "orbital make-up of the electronic states", "method": {"name": "r²SCAN, with Löwdin's projections of the states", "program": "our DFT code", "known_error": "In our tests on 61 crystals, our DFT code and VASP agreed within 0.05 eV on a centre and 1 point on a share nine times in ten, but another choice of orbitals often changes a share by 10 to 60% of itself, and typically moves a centre by 0.1 eV, or by 0.3 for an early metal's d and 0.7 for a metal's p."}, "notes": ["Our DFT code projects the states on free atoms' orbitals, made orthogonal by Löwdin's method, and our own script averages over energy, so counts and shares are approximate.", "A shell's centre is the mean energy of the middle 80% of its filled states, over all its element's atoms, and its marks are the means around their 10% and 90% points. Its count includes its share of the bonds, so a formally empty shell has one too.", "Energies are from the Fermi level, and states are counted down to −12 eV, or −17 for Hf 5d, Sn 5s and Sn 5p. A shell may have gaps between its marks, so its centre is a mean and needn't be a level. Weight in a distant band can pull a mark far out, and the centre too.", "Densities of states are of both spins, and are converged to about 5%, except beside narrow peaks and in dips. Those at the Fermi level are averaged over about 0.1 eV, so beside a steep edge they take in its tail.", "The rest of the states lies in shells that aren't named, such as most elements' outer s, or in no orbital, as between the atoms. Most metals' empty p shells aren't projected on, so their neighbours' counts and shares take in part of that weight.", "These states are calculated without spin–orbit coupling, which would split Hf 5d and Sn 5p."], "structure": {"cell": {"a": 7.462, "c": 3.277}, "sites": [["Hf", "3f", 0.3957, 0, 0], ["Rh", "2d", "1/3", "2/3", 0.5], ["Sn", "3g", 0.7475, 0, 0.5]], "relaxed_in": "r²SCAN", "starting_structure": "a calculated one from the Alexandria database"}, "values": {"filled_shells": {"Hf 5d": {"electrons_per_atom": 3.0, "centre_eV": -2.97, "lower_mark_eV": -6.4, "upper_mark_eV": -0.7}, "Rh 4d": {"electrons_per_atom": 8.3, "centre_eV": -3.15, "lower_mark_eV": -4.6, "upper_mark_eV": -1.5}, "Sn 5s": {"electrons_per_atom": 1.3, "centre_eV": -8.14, "lower_mark_eV": -10.3, "upper_mark_eV": -2.9}, "Sn 5p": {"electrons_per_atom": 2.8, "centre_eV": -3.63, "lower_mark_eV": -7.1, "upper_mark_eV": -1.1}}, "states_at_the_fermi_level_per_eV_per_atom": 0.47, "mean_states_per_eV_per_atom_in_ranges_from_the_fermi_level": {"−1.5 to 0 eV": 0.46, "−0.3 to 0 eV": 0.45, "0 to 0.3 eV": 0.48, "0 to 1.5 eV": 0.68}, "shares_at_the_fermi_level_percent": {"Hf 5d": 50, "Rh 4d": 23, "Sn 5p": 16, "Sn 5s": 3, "the rest": 8}, "states_at_the_fermi_level_per_eV_per_atom_of_its_element": {"Hf 5d": 0.62, "Rh 4d": 0.44, "Sn 5s": 0.041, "Sn 5p": 0.2}}, "ground_state": {"method": "r²SCAN", "program": "our DFT code", "energy_above_hull_meV_per_atom": 63, "magnetic_order": "none"}, "notes_on_the_results": {"notes": ["Within 1.5 eV of the Fermi level the density of states, per eV and atom and averaged over about 0.1 eV, is highest (1.16) at the upper end of that range. Within 1.5 eV of the Fermi level it is lowest (0.34) at −0.75 eV."]}, "run_times": {"this_property": ["Our DFT code, r²SCAN single point with density of states (8 atoms, 396 k-points, 2,000-point k-mesh for the density of states): 85 s on 4 vCPUs (AMD EPYC)."]}}